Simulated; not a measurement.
{"formula": "Ir2S3", "space_group": "Pbcn", "property": "Seebeck coefficient against doping and temperature", "of": {"carriers": "electrons"}, "method": {"name": "Boltzmann equation at a constant relaxation time, on HSE06's bands with spin–orbit coupling, as our own script fitted them to its levels and r²SCAN's", "program": "The DFT code and BoltzTraP2 26.3.1"}, "notes": ["BoltzTraP2 interpolated the bands from 244 k-points that symmetry leaves distinct, and misses further points near the edges by about 1 meV.", "Each mass is that of one parabolic band with as many electrons and the same conductivity or Seebeck coefficient.", "The values without an axis are for grains of all orientations side by side.", "While one sign of carrier conducts, the coefficient depends on how the relaxation time changes with energy, and not on its length. The second set of values has scattering in proportion to the density of states, which in doped crystals missed measurements by more, nearly always falling short, and sometimes had the wrong sign.", "Doping only moves the Fermi level in the static crystal's bands, which is crude at 10²¹ per cm³. Phonon drag and polarons are left out, and whether the crystal can be so doped or so heated isn't calculated."], "caution": "Some of these results are doubtful; see the notes after them.", "values": {"net_doping_per_cm3": [1e+18, 1e+19, 1e+20, 1e+21], "seebeck_coefficient_microvolt_per_K": {"300 K": [-634, -437, -250, -99], "600 K": [-740, -542, -346, -162], "900 K": [-789, -591, -393, -201]}, "seebeck_coefficient_with_scattering_by_density_of_states_microvolt_per_K": {"300 K": [-544, -347, -163, -34], "600 K": [-657, -459, -264, -94], "900 K": [-722, -525, -328, -146]}, "seebeck_coefficient_by_axis_microvolt_per_K": {"a": {"300 K": [-660, -463, -271, -113], "600 K": [-755, -556, -359, -170], "900 K": [-794, -596, -398, -202]}, "b": {"300 K": [-635, -438, -249, -98], "600 K": [-741, -543, -346, -164], "900 K": [-790, -592, -395, -202]}, "c": {"300 K": [-627, -430, -245, -96], "600 K": [-735, -537, -341, -158], "900 K": [-786, -588, -390, -199]}}, "conductivity_over_relaxation_time_1e18_per_ohm_m_s": {"300 K": [0.026, 0.26, 2.5, 22], "600 K": [0.019, 0.19, 1.9, 17], "900 K": [0.015, 0.15, 1.5, 13]}, "conductivity_over_relaxation_time_by_axis_1e18_per_ohm_m_s": {"a": {"300 K": [0.011, 0.11, 1.1, 11], "600 K": [0.0098, 0.098, 0.97, 8.9], "900 K": [0.0078, 0.078, 0.77, 7.1]}, "b": {"300 K": [0.025, 0.25, 2.5, 20], "600 K": [0.019, 0.19, 1.8, 16], "900 K": [0.014, 0.14, 1.4, 13]}, "c": {"300 K": [0.042, 0.42, 4.0, 33], "600 K": [0.03, 0.3, 2.9, 25], "900 K": [0.022, 0.22, 2.2, 20]}}, "undoped_seebeck_coefficient_microvolt_per_K": {"900 K": 225}, "undoped_seebeck_coefficient_with_scattering_by_density_of_states_microvolt_per_K": {"900 K": 804}, "undoped_seebeck_coefficient_by_axis_microvolt_per_K": {"a": {"900 K": 306}, "b": {"900 K": 75}, "c": {"900 K": 274}}, "undoped_conductivity_over_relaxation_time_1e18_per_ohm_m_s": {"900 K": 0.00027}, "undoped_conductivity_over_relaxation_time_by_axis_1e18_per_ohm_m_s": {"a": {"900 K": 0.00016}, "b": {"900 K": 0.00023}, "c": {"900 K": 0.00043}}, "undoped_carriers_of_each_sign_per_cm3": {"900 K": 6900000000000000.0}, "fermi_level_above_the_conduction_band_bottom_eV": {"300 K": [-0.12, -0.06, 0.0, 0.1], "600 K": [-0.32, -0.2, -0.07, 0.06], "900 K": [-0.54, -0.36, -0.18, 0.02]}, "conductivity_mass_in_electron_masses": {"300 K": [1.1, 1.1, 1.1, 1.3], "600 K": [1.4, 1.4, 1.5, 1.7], "900 K": [1.9, 1.9, 1.9, 2.1]}, "seebeck_mass_in_electron_masses": {"300 K": [3.0, 3.0, 3.2, 3.6], "600 K": [3.4, 3.4, 3.4, 3.4], "900 K": [3.3, 3.3, 3.3, 3.2]}, "highest_power_factor_over_relaxation_time_1e10_W_per_m_K2_s": {"300 K": 23, "600 K": 44, "900 K": 53}, "doping_at_that_power_factor_per_cm3": {"300 K": 5e+20, "600 K": 9e+20, "900 K": 1e+21}, "seebeck_coefficient_at_that_power_factor_microvolt_per_K": {"300 K": -135, "600 K": -171, "900 K": -201}, "gap_of_these_bands_eV": 1.7}, "structure": {"cell": {"a": 8.502, "b": 6.027, "c": 6.167}, "sites": [["Ir", "8d", 0.1078, 0.2493, 0.0297], ["S", "4c", 0, 0.5452, 0.25], ["S", "8d", 0.1502, 0.1093, 0.391]], "relaxed_in": "r²SCAN", "starting_structure": "a calculated one from the Materials Project"}, "ground_state": {"method": "r²SCAN", "program": "dft", "energy_above_hull_meV_per_atom": 0, "magnetic_order": "none"}, "notes_on_the_results": {"notes": ["The bands are r²SCAN's, corrected by a fit to HSE06's own levels at 50 k-points. Near the edges the fit misses a point that is left out of it by about 17 meV, on average.", "The bands have a gap of 1.70 eV, against a gap of 1.04 eV in r²SCAN with spin–orbit coupling.", "Within 0.3 eV of their bottom, the conduction bands have minima at a point near k = (0.48, 0.5, 0.35) (2 valleys), at a point near k = (0.02, 0, 0.07) (2 valleys, 0.04 eV higher), at a point near k = (0.5, 0.5, 0.37) (2 valleys, 0.06 eV higher), at Γ (one valley, 0.10 eV higher) and further off at other points. Here k is in the reciprocal axes of the conventional cell. Near the conduction band's bottom the fit misses one of HSE06's own levels by 33 meV, so a valley there may be only the fit's, and the electrons' masses and coefficients may be well off. Valleys with a barrier of under 15 meV between them count as one.", "The undoped values hang on the gap, and the coefficient above all on the assumption that electrons and holes have the same relaxation time. At 900 K they hold only for a perfect crystal, since a real one's defects can outnumber so few carriers. At 900 K the coefficient can be tens of μV/K off, since the sums count no state over 18 kT from the Fermi level. At 300 and 600 K the gap is too wide for the sums to give them.", "The highest power factor is sought among the dopings of 10¹⁷ to 10²¹ per cm³ that give the coefficient the carriers' own sign, and leave the Fermi level within 0.5 eV of the gap. At 900 K it is still rising at one of those limits.", "The remaining notes are on the crystal's structure and ground state.", "At its size, the gap in r²SCAN is typically 20 to 40% too narrow, by our tests, and can be under half the real one."], "on_the_method": {"known_error": "In our only tests with gaps over 1 eV in r²SCAN, on three oxides and TiCoSb, whose gaps reach 2.2 eV, it fell short of all 14 measured coefficients, typically by a third."}}, "run_times": {"this_property": ["r²SCAN+SOC single point with band energies, 8 runs (20 atoms, 36 k-points): from 17 s (bands at 8 k-points) to 56 s (bands at 68 k-points) on 16 vCPUs (AMD EPYC), summing to 5.0 min.", "Gaussian-process model of a hybrid's correction to the bands, 4 runs: 1 to 3 s each on 4 vCPUs (AMD EPYC), summing to 8 s.", "HSE06+SOC single point with band energies, 7 runs (20 atoms, 18 k-points, bands at 6 k-points, light settings): 2.1 to 5.0 min each on 32 vCPUs, summing to 21 min.", "BoltzTraP2, band interpolation and Boltzmann transport (20 atoms, 16 bands, 244 irreducible k-points): 5 s on 4 vCPUs (AMD EPYC).", "BoltzTraP2, band interpolation and search for valleys (20 atoms, 16 bands, 244 irreducible k-points): 2 s on 4 vCPUs (AMD EPYC).", "Together these used 12 vCPU-hours."]}}